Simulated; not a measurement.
{"formula": "Sc3PtSi3", "space_group": "Pnma", "property": "orbital make-up of the electronic states", "method": {"name": "r²SCAN, with Löwdin's projections of the states", "program": "our DFT code", "known_error": "In our tests on 61 crystals, our DFT code and VASP agreed within 0.05 eV on a centre and 1 point on a share nine times in ten, but another choice of orbitals often changes a share by 10 to 60% of itself, and typically moves a centre by 0.1 eV, or by 0.3 for an early metal's d and 0.7 for a metal's p."}, "notes": ["Our DFT code projects the states on free atoms' orbitals, made orthogonal by Löwdin's method, and our own script averages over energy, so counts and shares are approximate.", "A shell's centre is the mean energy of the middle 80% of its filled states, over all its element's atoms, and its marks are the means around their 10% and 90% points. Its count includes its share of the bonds, so a formally empty shell has one too.", "Energies are from the Fermi level, and states are counted down to −12 eV, or −17 for Sc 3d and Si 3p. A shell may have gaps between its marks, so its centre is a mean and needn't be a level. Weight in a distant band can pull a mark far out, and the centre too.", "Densities of states are of both spins, and are converged to about 5%, except beside narrow peaks and in dips. Those at the Fermi level are averaged over about 0.1 eV, so beside a steep edge they take in its tail.", "The rest of the states lies in shells that aren't named, such as most elements' outer s, or in no orbital, as between the atoms. Most metals' empty p shells aren't projected on, so their neighbours' counts and shares take in part of that weight.", "The d shell of Sc is wide enough to take in part of the neighbours' states, so its weight in the filled states and at the Fermi level can be too high.", "These states are calculated without spin–orbit coupling, which would split Pt 5d."], "caution": "The crystal's structure or ground state is in some doubt; see the notes after the results.", "values": {"filled_shells": {"Sc 3d": {"electrons_per_atom": 1.9, "centre_eV": -2.09, "lower_mark_eV": -6.4, "upper_mark_eV": -0.3}, "Pt 5d": {"electrons_per_atom": 9.0, "centre_eV": -4.44, "lower_mark_eV": -6.0, "upper_mark_eV": -2.2}, "Si 3p": {"electrons_per_atom": 3.1, "centre_eV": -3.57, "lower_mark_eV": -7.0, "upper_mark_eV": -1.2}}, "states_at_the_fermi_level_per_eV_per_atom": 0.54, "mean_states_per_eV_per_atom_in_ranges_from_the_fermi_level": {"−1.5 to 0 eV": 0.45, "−0.3 to 0 eV": 0.47, "0 to 0.3 eV": 0.44, "0 to 1.5 eV": 0.52}, "shares_at_the_fermi_level_percent": {"Sc 3d": 68, "Si 3p": 15, "Pt 5d": 7, "the rest": 11}, "states_at_the_fermi_level_per_eV_per_atom_of_its_element": {"Sc 3d": 0.86, "Pt 5d": 0.25, "Si 3p": 0.18}}, "structure": {"cell": {"a": 11.692, "b": 4.034, "c": 10.21}, "sites": [["Sc", "4c", 0.0213, 0.25, 0.1238], ["Sc", "4c", 0.0992, 0.25, 0.4198], ["Sc", "4c", 0.3009, 0.25, 0.1581], ["Pt", "4c", 0.1787, 0.25, 0.8864], ["Si", "4c", 0.0428, 0.25, 0.6892], ["Si", "4c", 0.3246, 0.25, 0.5162], ["Si", "4c", 0.3441, 0.25, 0.7468]], "relaxed_in": "r²SCAN", "starting_structure": "a calculated one from the Materials Project"}, "ground_state": {"method": "r²SCAN", "program": "our DFT code", "energy_above_hull_meV_per_atom": 0, "magnetic_order": "none"}, "notes_on_the_results": {"notes": ["Within 1.5 eV of the Fermi level the density of states, per eV and atom and averaged over about 0.1 eV, is highest (0.78) at +1.45 eV. Within 1.5 eV of the Fermi level it is lowest (0.30) at +0.40 eV.", "The remaining notes are on the crystal's structure and ground state.", "Learned potentials relaxed some other structures of this formula and put them higher, and DFT didn't calculate them, so one may still be lower."]}, "run_times": {"this_property": ["Our DFT code, r²SCAN single point with density of states, 3 runs (28 atoms, 672-point k-mesh for the density of states, spin-polarised): from 3.5 min (108 k-points) to 7.8 min (390 k-points) on 16 vCPUs (AMD EPYC), summing to 17 min."]}}